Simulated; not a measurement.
{"material": "amorphous Ge₃₀Sb₁₉Sn₁₂Te₃₉", "nominal_atomic_percent": {"Ge": 30.0, "Sb": 19.0, "Sn": 12.0, "Te": 39.0}, "how_its_cells_were_made": "A learned potential (a NEP) cooled 6 melts of about 100 atoms (starting temperature 1200 K) at 0.7 K/ps, under 0.3 GPa, and another, PET-MAD, annealed them. VASP, in r²SCAN+rVV10 without spin, then relaxed each glass's atoms and volume at 0 K. The melts were cooled under a load, which was chosen to bring six trial glasses near their measured densities. So fast a quench leaves more disorder than a real glass has, and the composition may really crystallise or unmix.", "cell": "Number 1 of 6. One cell's values scatter about the glass's.", "atoms_in_the_cell": {"Ge": 29, "Sb": 18, "Sn": 12, "Te": 38}, "structure": {"method": "A learned potential's quench, last relaxed in r²SCAN+rVV10 by our DFT code.", "cubic_cell_side_angstrom": 14.463, "positions_angstrom": {"Ge": [[13.75, 4.66, 11.35], [1.89, 7.31, 4.98], [13.9, 7.16, 11.64], [11.57, 4.03, 10.37], [10.82, 1.79, 9.45], [5.84, 2.63, 0.48], [2.93, 9.21, 6.31], [14.05, 6.82, 1.72], [6.47, 8.88, 1.29], [7.81, 14.11, 1.45], [11.07, 13.9, 10.5], [2.85, 9.74, 10.36], [4.15, 2.44, 6.7], [1.19, 3.45, 2.46], [7.43, 1.38, 11.78], [6.39, 12.87, 3.24], [13.48, 3.94, 13.69], [9.99, 3.72, 6.45], [7.7, 8.82, 11.24], [0.75, 4.99, 0.61], [1.23, 8.31, 2.76], [6.02, 11.74, 9.39], [5.44, 10.06, 13.67], [11.1, 10.1, 10.18], [3.47, 3.73, 3.48], [0.6, 10.61, 3.34], [0.68, 10.53, 9.46], [1.2, 3.43, 10.2], [14.43, 12.39, 11.06]], "Sb": [[14.26, 1.34, 13.56], [10.81, 2.16, 0.97], [7.14, 9.45, 8.64], [2.09, 7.68, 12.06], [3.45, 5.12, 5.81], [4.41, 8.51, 8.52], [12.28, 6.32, 3.68], [11.15, 4.9, 0.16], [13.85, 7.37, 5.94], [9.63, 4.68, 12.13], [8.96, 7.81, 4.36], [4.68, 10.44, 4.71], [13.42, 10.23, 5.43], [2.52, 12.34, 3.97], [10.59, 12.35, 3.83], [4.7, 8.06, 3.11], [13.28, 8.61, 9.42], [1.25, 11.23, 6.94]], "Sn": [[3.75, 0.71, 0.91], [2.78, 14.01, 8.96], [5.34, 5.92, 9.75], [11.17, 1.78, 4.59], [13.76, 13.74, 7.13], [3.06, 5.13, 13.68], [6.6, 0.79, 7.42], [0.5, 10.11, 13.66], [9.95, 9.69, 0.48], [0.91, 3.82, 7.02], [8.84, 6.65, 8.24], [8.79, 11.93, 6.99]], "Te": [[8.16, 2.29, 2.04], [7.99, 5.2, 5.58], [10.3, 13.19, 1.07], [13.91, 3.72, 4.39], [7.95, 13.57, 9.43], [4.89, 4.96, 1.59], [11.44, 12.2, 8.22], [13.71, 0.32, 10.3], [11.53, 9.12, 2.99], [1.72, 12.83, 12.94], [2.43, 5.83, 9.75], [2.82, 8.64, 0.71], [12.8, 7.95, 14.07], [4.69, 1.42, 3.69], [11.51, 5.39, 8.08], [7.91, 10.62, 2.71], [6.28, 7.92, 5.59], [12.32, 11.41, 12.3], [2.34, 2.31, 12.57], [7.89, 10.95, 12.69], [8.83, 14.33, 5.11], [13.85, 11.71, 1.32], [10.25, 8.73, 6.73], [1.85, 1.08, 6.39], [5.76, 7.43, 12.37], [0.8, 0.93, 1.77], [4.78, 12.66, 7.24], [12.38, 1.81, 7.25], [6.17, 3.67, 12.57], [9.98, 7.5, 11.25], [4.15, 12.3, 1.57], [4.12, 11.96, 11.25], [8.43, 7.15, 0.97], [6.41, 14.13, 13.63], [12.99, 13.78, 4.2], [8.54, 2.9, 8.6], [4.55, 1.89, 9.39], [10.05, 1.47, 12.72]]}}, "density": {"method": "The volume that VASP's r²SCAN+rVV10 gave after the learned potential's quench.", "known_error": "It was about 4% under the measured density in 32 chalcogenide glasses and films.", "g_per_cm3": 5.8}, "thermal_conductivity": {"method": "Calculated by the harmonic theory of Allen and Feldman, in r²SCAN+rVV10 without spin, by our plane-wave PAW DFT code. That relaxed the cell's atoms again at its volume, to 0.003 eV/Å, and found its force constants by perturbation theory, at 300 eV and Γ. They were interpolated to 4×4×4 wavevectors. The long-ranged forces of the Born charges are left out in this cell, where the filled and empty levels at that k-point, which may be a defect's, lie within 0.5 eV, and the levels there are smeared by 0.05 eV. A mode's diffusivity sums its couplings to the others by the heat flux, and we gave that sum's delta function a Gaussian's standard deviation of 0.32 meV, which is four spacings of the lower half of the modes. The modes have Bose–Einstein statistics, and the structure is frozen at every temperature. Anharmonicity, the long free paths of sound waves, any electrons' heat and a film's interfaces are left out.", "known_error": "It usually reads low, and it failed its check on changes. For about 35 chalcogenide glasses and films at room temperature, it gave a median of about 0.75 of the measured value, and 0.6 to 1.15 for eight in ten. Most bulk selenides read about 0.7, as did Ge₂Sb₂Te₅, the best-measured film, while one laboratory's films and two Te-rich glasses mostly read high. It followed the changes among bulk Ge–Ga–Se glasses, but among like tellurides it did worse than assuming none. Other temperatures are unchecked, and many such glasses soften or crystallise below 600 K.", "at_300_k_w_per_m_k": 0.161, "along_x_y_and_z_at_300_k_w_per_m_k": [0.154, 0.175, 0.155], "by_temperature_w_per_m_k": {"100 K": 0.15, "150 K": 0.157, "200 K": 0.159, "250 K": 0.161, "300 K": 0.161, "400 K": 0.162, "500 K": 0.162, "600 K": 0.162}}, "run_times": ["r²SCAN+rVV10 relaxation, perturbation theory and Allen–Feldman sums in our DFT code (97 atoms): 801 s on 16 vCPUs (AMD EPYC)."]}